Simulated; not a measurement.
{"formula": "BaAgAsTe3", "space_group": "P2_1/m", "property": "orbital make-up of the electronic states", "method": {"name": "r²SCAN+rVV10, with Löwdin's projections of the states", "program": "our DFT code", "known_error": "In our tests on 61 crystals, our DFT code and VASP agreed within 0.05 eV on a centre and 1 point on a share nine times in ten, but another choice of orbitals often changes a share by 10 to 60% of itself, and typically moves a centre by 0.1 eV, or by 0.3 for an early metal's d and 0.7 for a metal's p."}, "notes": ["Our DFT code projects the states on free atoms' orbitals, made orthogonal by Löwdin's method, and our own script averages over energy, so counts and shares are approximate.", "A shell's centre is the mean energy of the middle 80% of its filled states, over all its element's atoms, and its marks are the means around their 10% and 90% points. Its count includes its share of the bonds, so a formally empty shell has one too.", "Energies are from the valence-band top, and states are counted down to −12 eV, or −17 for Ba 5p, As 4s, As 4p, Te 5s and Te 5p. A shell may have gaps between its marks, so its centre is a mean and needn't be a level. Weight in a distant band can pull a mark far out, and the centre too.", "The shares of the highest filled and the lowest empty state are means over any states that are degenerate with them. Those within 0.3 eV can differ, since a flatter band nearby can outweigh that state.", "The rest of the states lies in shells that aren't named, such as most elements' outer s, or in no orbital, as between the atoms. Most metals' empty p shells aren't projected on, so their neighbours' counts and shares take in part of that weight.", "The empty d shell of Ba is projected on for the shares, and not for the counts.", "The d shell of Ba is wide enough to take in part of the neighbours' states, so its weight in the filled states can be too high.", "These states are calculated without spin–orbit coupling, which would split Ba 5p and Te 5p.", "The remaining notes are on the crystal's structure and ground state.", "r²SCAN+rVV10 puts Cu's and Ag's filled d levels too high, so such a compound's gap is typically 0.6 to 1.1 eV too narrow, and can close."], "values": {"filled_shells": {"Ag 4d": {"electrons_per_atom": 9.9, "centre_eV": -4.19, "lower_mark_eV": -4.9, "upper_mark_eV": -2.7}, "Ba 5p": {"electrons_per_atom": 6.0, "centre_eV": -13.67, "lower_mark_eV": -13.9, "upper_mark_eV": -13.1}, "As 4s": {"electrons_per_atom": 2.0, "centre_eV": -10.69, "lower_mark_eV": -13.6, "upper_mark_eV": -2.9}, "As 4p": {"electrons_per_atom": 2.9, "centre_eV": -4.35, "lower_mark_eV": -9.3, "upper_mark_eV": -2.2}, "Te 5s": {"electrons_per_atom": 1.9, "centre_eV": -10.94, "lower_mark_eV": -12.9, "upper_mark_eV": -7.9}, "Te 5p": {"electrons_per_atom": 4.7, "centre_eV": -2.45, "lower_mark_eV": -5.2, "upper_mark_eV": -0.8}}, "shares_within_0.3_eV_of_the_valence_band_top_percent": {"Te 5p": 74, "Ag 4d": 13, "Ba 5d": 8, "As 4p": 2, "the rest": 2}, "shares_within_0.3_eV_of_the_conduction_band_bottom_percent": {"As 4p": 46, "Te 5p": 35, "Te 5s": 9, "Ba 5d": 4, "the rest": 5}, "shares_of_the_highest_filled_state_percent": {"Te 5p": 77, "Ag 4d": 13, "Ba 5d": 7, "As 4p": 2, "the rest": 1}, "shares_of_the_lowest_empty_state_percent": {"As 4p": 50, "Te 5p": 30, "Te 5s": 12, "Ba 5d": 1, "the rest": 7}}, "structure": {"cell": {"a": 8.475, "b": 4.437, "c": 10.181, "beta": 106.82}, "sites": [["Ag", "2e", 0.0761, 0.25, 0.0918], ["Ba", "2e", 0.225, 0.25, 0.7827], ["As", "2e", 0.6803, 0.25, 0.6315], ["Te", "2e", 0.1023, 0.25, 0.3832], ["Te", "2e", 0.5459, 0.25, 0.3562], ["Te", "2e", 0.7265, 0.25, 0.95]], "relaxed_in": "r²SCAN+rVV10", "starting_structure": "a calculated one from the Alexandria database"}, "ground_state": {"method": "r²SCAN+rVV10", "program": "our DFT code", "energy_above_hull_meV_per_atom": 66, "magnetic_order": "none"}, "notes_on_the_results": {"notes": ["The highest energy at which Ba 5p holds most of the states is −13.37 eV, with no empty range between that and the next filled states."]}, "run_times": {"this_property": ["Our DFT code, r²SCAN+rVV10 single point with density of states, 2 runs (12 atoms, 84 k-points, 546-point k-mesh for the density of states): 45 to 46 s each on 16 vCPUs (AMD EPYC).", "Of these, the runs added for the analysis of the shells (methods run: r²SCAN+rVV10) used 12 vCPU-minutes.", "Of these, the runs added for the analysis of the band edges (methods run: r²SCAN+rVV10) used 12 vCPU-minutes.", "A calculation may also rest on runs that weren't added for it."]}}